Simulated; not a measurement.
{"formula": "Cu3NbS4", "space_group": "P-43m", "property": "an insulator's quasiparticle gap, with spin–orbit coupling", "method": {"name": "G₀W₀ with spin–orbit coupling, starting from the crystal as relaxed in r²SCAN", "program": "dft", "run_in": "G₀W₀ with spin–orbit coupling", "as_run": ["G₀W₀ from r²SCAN, by the DFT code, on the structure that r²SCAN relaxed in the DFT code, with the screening's full dependence on frequency and without phonons. Each band edge is then moved as spin–orbit coupling moves it in r²SCAN."], "by_quantity": ["band gap, least direct gap: G₀W₀ from r²SCAN, plus r²SCAN's shift by spin–orbit coupling"], "in_general": "One step of many-body perturbation theory corrects the band edges, usually r²SCAN's. With elements beyond Ni, each then moves as spin–orbit coupling moves it in r²SCAN. Excitons and phonons are left out. On 23 heavy-atom crystals it missed measured gaps by 0.2 eV on average and 0.9 at worst, mostly too wide. Beyond those, CsF's was 0.8 too narrow. Those tests extrapolated the basis, where this calculation takes the DFT code's correction for it, and their errors needn't hold where compact d or f levels form a band edge. The DFT code calculates the quasiparticle levels, and r²SCAN's with and without the coupling. Our own scripts extrapolate the first in k-points, apply the DFT code's correction for the incomplete basis, interpolate them onto the crystal's denser bands, and add the coupling's effect.", "caveats": ["No parameter was fitted to measurement, but r²SCAN is G₀W₀'s usual start here because it came nearest to measured gaps in tests, which may have included this crystal."]}, "notes": ["G₀W₀ from r²SCAN, by the DFT code, on the structure that r²SCAN relaxed in the DFT code, with the screening's full dependence on frequency and without phonons. Each band edge is then moved as spin–orbit coupling moves it in r²SCAN."], "caution": "Some of these results are doubtful; see the notes after them.", "structure": {"cell": {"a": 5.485}, "sites": [["Cu", "3c", 0, 0.5, 0.5], ["Nb", "1b", 0.5, 0.5, 0.5], ["S", "4e", 0.2568, 0.2568, 0.2568]], "relaxed_in": "r²SCAN", "starting_structure": "a measured one from the Crystallography Open Database"}, "values": {"band_gap_by_G₀W₀_plus_r²SCAN's_shift_by_spin–orbit_coupling_in_eV": 2.74, "least_direct_gap_by_G₀W₀_plus_r²SCAN's_shift_by_spin–orbit_coupling_in_eV": 3.18, "excess_of_the_least_direct_gap_over_the_band_gap_by_G₀W₀_plus_r²SCAN's_shift_by_spin–orbit_coupling_in_eV": 0.44}, "notes_on_the_results": {"notes": ["Band gap in G₀W₀, with spin–orbit coupling: 2.74 eV, indirect, from R to X. The least direct gap is 3.18 eV, at X. Without the coupling the band gap is 2.77 eV. The steps and the error that follow are of that gap.", "In r²SCAN, G₀W₀'s two edge states lie 1.83 eV apart. With bare exact exchange in place of r²SCAN's exchange and correlation they would lie 10.7 eV apart, so screening takes back 7.9 eV. The quasiparticles' weights Z are 0.71 at the top and 0.75 at the bottom.", "Convergence: 32 k-points, with the screening and the empty bands cut off at 100 eV, give an unconverged 2.60 eV between the final edge states. Extrapolating the mesh, from 16 and 32 points, changes that by 0.00 eV. The DFT code's own correction for the incomplete basis, taken from two further runs on that finer mesh, one without it and one with it and with the program's own choice of bands and screening cutoff, changes those states' separation by +0.17 eV. The numerical error is about ±0.25 eV, mostly from the basis. That error's share from the basis isn't measured for this crystal, but is taken as 40% of the correction, and at least 0.25 eV.", "The compact d levels of Cu converge very slowly with the basis in GW, so where they form a band edge, the gap rests on the DFT code's correction for that basis, and may be off by a few tenths of an eV."], "on_the_method": {"caveats": ["The compact d levels of Cu converge very slowly with the basis in GW, so where they form a band edge, the gap rests on the DFT code's correction for that basis, and may be off by a few tenths of an eV.", "The numerical error is about ±0.25 eV, mostly from the basis. That error's share from the basis isn't measured for this crystal, but is taken as 40% of the correction, and at least 0.25 eV."], "uncertainty_of_the_calculation": {"band gap": "0.25 eV"}}}, "run_times": {"this_calculation": ["G₀W₀@r²SCAN quasiparticle energies with their ground state, 2 runs (8 atoms, 422 bands, 100 eV screening cutoff): 22 s (16 k-points) and 26 s (32 k-points) on 4 vCPUs (AMD EPYC).", "G₀W₀@r²SCAN quasiparticle energies without the basis correction, with their ground state (8 atoms, 32 k-points, 422 bands, 100 eV screening cutoff): 30 s on 4 vCPUs (Intel Xeon).", "G₀W₀@r²SCAN quasiparticle energies with the basis correction, with their ground state (8 atoms, 32 k-points, 277 bands, 101 eV screening cutoff): 31 s on 4 vCPUs (Intel Xeon).", "r²SCAN single point with band energies (8 atoms, 54 k-points, bands at 3 k-points): 5 s on 4 vCPUs (AMD EPYC).", "r²SCAN+SOC single point with band energies (8 atoms, 54 k-points, with a search for the band edges over many further k-points): 15 s on 16 vCPUs (AMD EPYC).", "Together these used 12 vCPU-minutes."]}}